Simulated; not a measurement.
{"formula": "CaScO(BO3)", "space_group": "Pnma", "property": "barrier to an ion's migration", "of": {"ion": "Ca", "charge": 2, "mechanism": "interstitial", "path": "the easiest"}, "method": {"name": "HSE06 in a supercell, on paths from nudged elastic bands in the learned potential PET-MAD", "program": "The DFT code, with UPET 0.3.1 and ASE 3.30 for the paths", "known_error": "In our tests on 21 barriers of charged defects in insulators, nearly all of them vacancies, HSE06 missed the measured one by 0.16 eV on average and was too low in 17, where r²SCAN missed by 0.13 eV."}, "notes": ["The barrier is the least energy, above the lowest form of one isolated interstitial, at which the hops that were found join into an endless path. The energy to make the interstitial, its binding to other defects, and zero-point motion are left out.", "The potential's own figures and the hops' lengths come from structures that the learned potential PET-MAD relaxed and DFT didn't. The potential was trained on r²SCAN, and has no notion of charge.", "HSE06 samples the supercell's whole zone with one special k-point.", "Within one search, any second potential only recalculates the energies, with no atom moved, and its figures aren't given here.", "The search follows a limited number of forms and hops, and can miss a lower path.", "Fixed settings of the search for hops, unless a run says otherwise: BFGS relaxes the defect's forms to 0.015 eV/Å or for 150 steps, whichever comes first. Each hop is first relaxed halfway along, in up to 5 of the roomiest ways past the atoms in between. Only hops that may bear on a barrier, and a few more, get a band, by one of those ways. Another way gets one only if its middle lies below that band's top, so a lower way can be missed. A band starts with 5 to 9 images between its ends, and has springs of 1 eV/Å² and the improved tangent. FIRE moves it to 0.3 eV/Å or for 25 steps, and then, with its top image climbing and looser limits for the others, to 0.04 eV/Å or for 80 steps. A band that passes a resting place is split there. A top image that hasn't settled is then moved on its own, by BFGS. A hop is given up if its ends relax to other places, if over 0.12 eV/Å is left on its top image, or if an atom jumps over 2.2 Å between images. In a larger cell BFGS relaxes each form and saddle to 0.01 eV/Å or for 110 steps, with a saddle kept from moving along its unstable mode, or along its band if none is found. It counts as lost there if its fastest atom's distance to one of its 4 nearest neighbours changes by over 0.3 Å. Any band still running 120 minutes into the search is stopped, and so is any relaxation at 180 minutes.", "Fixed settings of the denser bands in PET-MAD: up to 12 hops that still have no saddle, and may decide the easiest path or the barrier that was asked for, get such bands from two starts, and keep the lower. Those have 7 to 35 images between their ends, whatever number the run has set, and springs of 5 eV/Å². FIRE moves them whole for up to 250 steps, and only then do their top images climb, by BFGS. They are given up 220 minutes into the search, and in this potential the search's other two limits on time are 180 minutes longer than usual.", "Fixed settings of DFT's correction of a hop: it takes up to 10 quasi-Newton steps, which start from the potential's force constants and move no atom over 0.2 Å. They end once the next is predicted to change the energy by under 0.02 eV, or 0.06 after the last that is allowed, and that change is added. A saddle whose first forces reach 0.15 eV/Å (rms) is also tested by a step off it, if any step is left. HSE06 takes its own such steps after the semilocal functional's, from that one's geometry and force constants wherever it has settled the cell.", "The remaining notes are on the crystal's structure and ground state.", "The gap in r²SCAN is typically 20 to 30% too narrow, by our tests."], "caution": "Some of these results are doubtful; see the notes after them.", "structure": {"cell": {"a": 10.273, "b": 3.349, "c": 9.386}, "sites": [["Ca", "4c", 0.089, 0.25, 0.1563], ["Sc", "4c", 0.1085, 0.25, 0.5733], ["B", "4c", 0.1967, 0.25, 0.8649], ["O", "4c", 0.0028, 0.25, 0.3839], ["O", "4c", 0.0636, 0.25, 0.8751], ["O", "4c", 0.2577, 0.25, 0.7339], ["O", "4c", 0.2682, 0.25, 0.9897]], "relaxed_in": "r²SCAN", "starting_structure": "a measured one from the Crystallography Open Database"}, "values": {"barrier_eV": 0.43, "path_crosses_the_crystal": "along b", "hops_calculated_in_DFT": [{"between": "form A and form A", "length_Å": 2.63, "saddle_above_the_lowest_form_eV": 0.43}, {"between": "form A and form C", "atoms_move_by_Å": [2.19, 2.11], "saddle_above_the_lowest_form_eV": 0.55}, {"between": "form A and form B", "atoms_move_by_Å": [2.47, 1.81], "saddle_above_the_lowest_form_eV": 0.6}, {"between": "form A and form B", "length_Å": 2.8, "direction": "along ⟨101⟩", "saddle_above_the_lowest_form_eV": 0.82}, {"between": "form A and form C", "length_Å": 3.74, "saddle_above_the_lowest_form_eV": 0.82}], "energy_above_the_lowest_form_eV": {"the form that turned up along a path": 0.0, "form A": 0.17}, "neighbours_of_the_moving_ion": {"at_the_limiting_saddle": "5 O at 2.12 to 2.47 Å, 1 more O at 2.48 Å and 2 B at 2.63 Å", "nearest_other_atom_there": "Ca at 2.82 Å", "nearest_O_there_had_they_not_moved": "1.58 to 2.87 Å"}, "by_the_learned_potential_alone": {"barrier_without_size_correction_eV": null, "energies_along_the_limiting_hop_without_size_correction_eV": [0.32, 0.45, 0.56, 0.5, 0.32, 0.34, 0.34, 0.34, 0.33], "limiting_hop_bows_by_Å": 0.5}}, "ground_state": {"method": "r²SCAN", "program": "dft", "energy_above_hull_meV_per_atom": 0, "magnetic_order": "none"}, "notes_on_the_results": {"notes": ["The supercell has 84 atoms and repeats every 9.4 Å, with the crystal's lattice held. The interstitial is made by adding Ca²⁺, against a uniform background charge, so no polaron goes with it. The lattice is r²SCAN's, and HSE06's own could give another barrier. The potential has no notion of charge, so its own energies may be those of another charge.", "As the potential relaxes it in this supercell, without DFT, the interstitial can rest in several forms. The lowest turned up only along one of the paths, and is at (0.17, 0.25, 0.50), with 4 O at 2.19 to 2.27 Å, 2 more O at 2.76 to 2.79 Å, 2 B at 2.70 Å and 1 Sc at 2.81 Å (1 atom of Sc has moved 1.9 Å). Form A, which is 0.32 eV higher, is at (0.10, 0.75, 0.01), with 6 O at 2.19 to 2.45 Å, 2 B at 2.48 Å and 3 Ca at 2.72 to 3.02 Å. Form B, which is 0.45 eV higher, is at (0.20, 0.25, 0.31), with 5 O at 2.15 to 2.38 Å and 2 B at 2.40 Å. Form C, which is 0.60 eV higher, is at (0.11, 0.68, 0.32), with 5 O at 2.10 to 2.46 Å, 1 B at 2.53 Å and 2 Ca at 2.78 Å.", "The barrier isn't corrected for the strain between the defect and its periodic copies, which is often worth 0.1 eV. The potential's correction, from a cell of 168 atoms (13.8 Å), wasn't applied, since its energies shift there against each other by up to 0.61 eV, which is more than strain would explain, so the cell's size may matter more than usual. With the larger cell's energies, the potential's own barrier would go from 0.56 to 0.87 eV. No elastic band was run there, and its forms and saddles were only relaxed again, so one of them may have turned into another. By a sum over point charges, the charge's interaction with its copies makes the barrier too high by about 1.0 eV divided by the static permittivity, which wasn't calculated.", "For comparison, r²SCAN by the DFT code puts the limiting saddle 0.54 eV above the same form of the interstitial, in the same supercell, where HSE06 has 0.43.", "On the interstitial as r²SCAN had relaxed it, HSE06 found forces of 0.13 eV/Å (rms), and took 1 step, which moved atoms by up to 0.04 Å. On the saddle as r²SCAN had relaxed it, HSE06 found forces of 0.14 eV/Å (rms), and took 1 step, which moved atoms by up to 0.05 Å.", "Of 14 candidate hops, the potential has a finished band for 9. The search dropped 1 of the 14 beforehand, for lying over about 5 eV halfway or for sliding to another resting place. Those with no finished band include one from form A to form C, of 2.95 Å, whose roughly relaxed middle lies at 1.05 eV.", "HSE06's barrier was sought only for the easiest path. In the semilocal functional, the easiest path takes 0.54 eV, and joining hops into one network in all three directions takes 0.85 eV, by a calculation that rests partly on structures which only the potential relaxed.", "The potential's own barrier has no value, since the interstitial's forms shift against each other by 0.30 eV between supercells of 84 and 168 atoms. Taken as they stand, its energies give 0.56 eV in this supercell."]}, "run_times": {"this_property": ["HSE06 single point, 15 runs: from 13 s (28 atoms, 12 k-points) to 63 s (85 atoms, 1 k-point, charged cell) on 16 vCPUs (AMD EPYC), summing to 9.9 min.", "r²SCAN single point, 16 runs: from 10 s (28 atoms, 12 k-points) to 24 s (85 atoms, 1 k-point, charged cell) on 4 vCPUs (AMD EPYC), summing to 5.3 min.", "The learned potential PET-MAD, relaxations and nudged elastic bands for an interstitial's hops, then single points of the smaller cell in PET-OMat (85 atoms, at least 9 paths, minima and saddles relaxed again with 169 atoms): 39 min on 16 vCPUs (AMD EPYC).", "The learned potential PET-MAD, finite-difference Hessian to precondition DFT's steps, 7 runs (85 atoms): 73 s to 2.5 min each on 4 vCPUs (AMD EPYC), summing to 13 min.", "Together these used 14 vCPU-hours."]}}